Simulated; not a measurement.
{"formula": "Ca3Au4Al4", "space_group": "Immm", "property": "orbital make-up of the electronic states", "method": {"name": "r²SCAN, with Löwdin's projections of the states", "program": "our DFT code", "known_error": "In our tests on 61 crystals, our DFT code and VASP agreed within 0.05 eV on a centre and 1 point on a share nine times in ten, but another choice of orbitals often changes a share by 10 to 60% of itself, and typically moves a centre by 0.1 eV, or by 0.3 for an early metal's d and 0.7 for a metal's p."}, "notes": ["Our DFT code projects the states on free atoms' orbitals, made orthogonal by Löwdin's method, and our own script averages over energy, so counts and shares are approximate.", "A shell's centre is the mean energy of the middle 80% of its filled states, over all its element's atoms, and its marks are the means around their 10% and 90% points. Its count includes its share of the bonds, so a formally empty shell has one too.", "Energies are from the Fermi level, and states are counted down to −12 eV, or −17 for Al 3p. A shell may have gaps between its marks, so its centre is a mean and needn't be a level. Weight in a distant band can pull a mark far out, and the centre too.", "Densities of states are of both spins, and are converged to about 5%, except beside narrow peaks and in dips. Those at the Fermi level are averaged over about 0.1 eV, so beside a steep edge they take in its tail.", "The rest of the states lies in shells that aren't named, such as most elements' outer s, or in no orbital, as between the atoms. Most metals' empty p shells aren't projected on, so their neighbours' counts and shares take in part of that weight.", "The empty d shell of Ca is projected on for the shares, and not for the counts.", "The d shell of Ca is wide enough to take in part of the neighbours' states, so its weight at the Fermi level can be too high.", "These states are calculated without spin–orbit coupling, which would split Au 5d."], "structure": {"cell": {"a": 4.288, "b": 7.291, "c": 14.435}, "sites": [["Ca", "2a", 0, 0, 0], ["Ca", "4j", 0.5, 0, 0.3788], ["Au", "4h", 0, 0.2069, 0.5], ["Au", "4i", 0, 0, 0.2188], ["Al", "8l", 0, 0.3058, 0.3231]], "relaxed_in": "r²SCAN", "starting_structure": "a calculated one from the Alexandria database"}, "values": {"filled_shells": {"Au 5d": {"electrons_per_atom": 9.7, "centre_eV": -5.38, "lower_mark_eV": -6.3, "upper_mark_eV": -4.4}, "Al 3p": {"electrons_per_atom": 2.6, "centre_eV": -3.15, "lower_mark_eV": -7.0, "upper_mark_eV": -0.5}}, "states_at_the_fermi_level_per_eV_per_atom": 0.42, "mean_states_per_eV_per_atom_in_ranges_from_the_fermi_level": {"−1.5 to 0 eV": 0.37, "−0.3 to 0 eV": 0.38, "0 to 0.3 eV": 0.42, "0 to 1.5 eV": 0.4}, "shares_at_the_fermi_level_percent": {"Al 3p": 36, "Ca 3d": 26, "Au 5d": 5, "the rest": 33}, "states_at_the_fermi_level_per_eV_per_atom_of_its_element": {"Ca 3d": 0.4, "Au 5d": 0.061, "Al 3p": 0.41}}, "ground_state": {"method": "r²SCAN", "program": "our DFT code", "energy_above_hull_meV_per_atom": 0, "magnetic_order": "none"}, "notes_on_the_results": {"notes": ["Within 1.5 eV of the Fermi level the density of states, per eV and atom and averaged over about 0.1 eV, is highest (0.44) at +0.70 eV. Within 1.5 eV of the Fermi level it is lowest (0.25) at the upper end of that range."]}, "run_times": {"this_property": ["Our DFT code, r²SCAN single point with density of states, 2 runs (11 atoms, 9×9×9 k-mesh, 16×16×16 k-mesh for the density of states): 54 to 62 s each on 16 vCPUs (AMD EPYC).", "Of these, the runs added for the analysis of the shells (methods run: r²SCAN) used 17 vCPU-minutes.", "Of these, the runs added for the analysis of the Fermi level (methods run: r²SCAN) used 14 vCPU-minutes.", "A calculation may also rest on runs that weren't added for it."]}}